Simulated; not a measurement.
{"series": "on bare Rh(111): AlL₃ dissociates at its bond to L", "what_changes": "the ligand L", "about": "These values are gathered from the members' own records, and the series may have further members that aren't given here. A pair of members is compared in the methods that have both. The methods disagree on it if two put it in opposite orders, each by more than any stated margin, and it's otherwise too close to tell if one is within that margin. Signs are counted likewise. A percentage is null where the mean size is within the margin. Agreement between methods doesn't show that they're right.", "quantities": [{"quantity": "the barrier from the lowest earlier minimum on the surface to the saddle, in eV", "methods_and_checks": ["Plane-wave PAW DFT on slabs in the DFT code, with no zero-point terms. A learned potential proposed the structures, r²SCAN+rVV10 converged them, and any other method is a single point on those. This sort of step missed our check against measurements. Against 10 barriers from the gas to the dissociation of H₂, CH₄ and NH₃ on elemental metals, derived from experiments, r²SCAN+rVV10 was off by 0.34 eV on average (55% of their mean size), and too low in 9. Of 24 differences over 0.3 eV between those cases, r²SCAN+rVV10 had the right sign in 24, and was off by 0.26 eV (35%) on average. Most of the references are for a rigid face, where ours relaxes. That of H₂ on Ru is on the way in from the gas, where ours is a later saddle. No precursor was checked. RPBE has no dispersion term, so can put a state that dispersion binds, as it does a large adsorbed molecule, far too high. The methods' agreement is therefore also counted without it."], "members": [{"member": "Cl (monomer)", "note": "Its own record lists a doubt.", "r²SCAN+rVV10": 0.09, "rev-vdW-DF2": 0.09, "RPBE": 0.16}, {"member": "Me (monomer)", "note": "Its own record lists a doubt.", "r²SCAN+rVV10": 0.01, "rev-vdW-DF2": 0.0, "RPBE": 0.03}], "agreement": {"margin": 0.03, "all methods but RPBE": {"on_each_member's_sign": {"agree": 1, "disagree": 0, "too_close_to_tell": 1}, "on_each_pair's_order": {"agree": 1, "disagree": 0}}, "all methods": {"on_each_member's_sign": {"agree": 1, "disagree": 0, "too_close_to_tell": 1}, "on_each_pair's_order": {"agree": 1, "disagree": 0}}, "rev-vdW-DF2 against r²SCAN+rVV10": {"on_each_member's_sign": {"agree": 1, "disagree": 0, "too_close_to_tell": 1}, "on_each_pair's_order": {"agree": 1, "disagree": 0}, "mean_difference": -0.005, "mean_absolute_difference_as_percent_of_the_mean_size": 10.0, "mean_absolute_difference_in_changes_between_members_as_percent_of_their_mean_size": 12.5}, "RPBE against r²SCAN+rVV10": {"on_each_member's_sign": {"agree": 1, "disagree": 0, "too_close_to_tell": 1}, "on_each_pair's_order": {"agree": 1, "disagree": 0}, "mean_difference": 0.045, "mean_absolute_difference_as_percent_of_the_mean_size": 90.0, "mean_absolute_difference_in_changes_between_members_as_percent_of_their_mean_size": 62.5}}}, {"quantity": "the largest rise on the whole way from the reactants to the products, any desorption included, in eV", "methods_and_checks": ["Plane-wave PAW DFT on slabs in the DFT code, with no zero-point terms. A learned potential proposed the structures, r²SCAN+rVV10 converged them, and any other method is a single point on those. This sort of step missed our check against measurements. Against 10 barriers from the gas to the dissociation of H₂, CH₄ and NH₃ on elemental metals, derived from experiments, r²SCAN+rVV10 was off by 0.34 eV on average (55% of their mean size), and too low in 9. Of 24 differences over 0.3 eV between those cases, r²SCAN+rVV10 had the right sign in 24, and was off by 0.26 eV (35%) on average. Most of the references are for a rigid face, where ours relaxes. That of H₂ on Ru is on the way in from the gas, where ours is a later saddle. No precursor was checked. RPBE has no dispersion term, so can put a state that dispersion binds, as it does a large adsorbed molecule, far too high. The methods' agreement is therefore also counted without it."], "members": [{"member": "Cl (monomer)", "note": "Its own record lists a doubt.", "r²SCAN+rVV10": 0.09, "rev-vdW-DF2": 0.09, "RPBE": 0.16}, {"member": "Me (monomer)", "note": "Its own record lists a doubt.", "r²SCAN+rVV10": 0.01, "rev-vdW-DF2": 0.0, "RPBE": 0.03}], "agreement": {"margin": 0.03, "all methods but RPBE": {"on_each_member's_sign": {"agree": 1, "disagree": 0, "too_close_to_tell": 1}, "on_each_pair's_order": {"agree": 1, "disagree": 0}}, "all methods": {"on_each_member's_sign": {"agree": 1, "disagree": 0, "too_close_to_tell": 1}, "on_each_pair's_order": {"agree": 1, "disagree": 0}}, "rev-vdW-DF2 against r²SCAN+rVV10": {"on_each_member's_sign": {"agree": 1, "disagree": 0, "too_close_to_tell": 1}, "on_each_pair's_order": {"agree": 1, "disagree": 0}, "mean_difference": -0.005, "mean_absolute_difference_as_percent_of_the_mean_size": 10.0, "mean_absolute_difference_in_changes_between_members_as_percent_of_their_mean_size": 12.5}, "RPBE against r²SCAN+rVV10": {"on_each_member's_sign": {"agree": 1, "disagree": 0, "too_close_to_tell": 1}, "on_each_pair's_order": {"agree": 1, "disagree": 0}, "mean_difference": 0.045, "mean_absolute_difference_as_percent_of_the_mean_size": 90.0, "mean_absolute_difference_in_changes_between_members_as_percent_of_their_mean_size": 62.5}}}, {"quantity": "the saddle's energy from the gas, in eV", "methods_and_checks": ["Plane-wave PAW DFT on slabs in the DFT code, with no zero-point terms. A learned potential proposed the structures, r²SCAN+rVV10 converged them, and any other method is a single point on those. This sort of step missed our check against measurements. Against 10 barriers from the gas to the dissociation of H₂, CH₄ and NH₃ on elemental metals, derived from experiments, r²SCAN+rVV10 was off by 0.34 eV on average (55% of their mean size), and too low in 9. Of 24 differences over 0.3 eV between those cases, r²SCAN+rVV10 had the right sign in 24, and was off by 0.26 eV (35%) on average. Most of the references are for a rigid face, where ours relaxes. That of H₂ on Ru is on the way in from the gas, where ours is a later saddle. No precursor was checked. RPBE has no dispersion term, so can put a state that dispersion binds, as it does a large adsorbed molecule, far too high. The methods' agreement is therefore also counted without it."], "members": [{"member": "Cl (monomer)", "note": "Its own record lists a doubt.", "r²SCAN+rVV10": -2.41, "rev-vdW-DF2": -2.02, "RPBE": -0.74}, {"member": "Me (monomer)", "note": "Its own record lists a doubt.", "r²SCAN+rVV10": -2.59, "rev-vdW-DF2": -2.19, "RPBE": -0.78}], "agreement": {"margin": 0.03, "all methods but RPBE": {"on_each_member's_sign": {"agree": 2, "disagree": 0}, "on_each_pair's_order": {"agree": 1, "disagree": 0}}, "all methods": {"on_each_member's_sign": {"agree": 2, "disagree": 0}, "on_each_pair's_order": {"agree": 1, "disagree": 0}}, "rev-vdW-DF2 against r²SCAN+rVV10": {"on_each_member's_sign": {"agree": 2, "disagree": 0}, "on_each_pair's_order": {"agree": 1, "disagree": 0}, "mean_difference": 0.395, "mean_absolute_difference_as_percent_of_the_mean_size": 15.8, "mean_absolute_difference_in_changes_between_members_as_percent_of_their_mean_size": 5.6}, "RPBE against r²SCAN+rVV10": {"on_each_member's_sign": {"agree": 2, "disagree": 0}, "on_each_pair's_order": {"agree": 1, "disagree": 0}, "mean_difference": 1.74, "mean_absolute_difference_as_percent_of_the_mean_size": 69.6, "mean_absolute_difference_in_changes_between_members_as_percent_of_their_mean_size": 77.8}}}, {"quantity": "the adsorption energy, in eV", "methods_and_checks": ["Plane-wave PAW DFT on slabs in the DFT code, with no zero-point terms. A learned potential proposed the structures, r²SCAN+rVV10 converged them, and any other method is a single point on those. This sort of step missed our check against measurements. Against 10 barriers from the gas to the dissociation of H₂, CH₄ and NH₃ on elemental metals, derived from experiments, r²SCAN+rVV10 was off by 0.34 eV on average (55% of their mean size), and too low in 9. Of 24 differences over 0.3 eV between those cases, r²SCAN+rVV10 had the right sign in 24, and was off by 0.26 eV (35%) on average. Most of the references are for a rigid face, where ours relaxes. That of H₂ on Ru is on the way in from the gas, where ours is a later saddle. No precursor was checked. RPBE has no dispersion term, so can put a state that dispersion binds, as it does a large adsorbed molecule, far too high. The methods' agreement is therefore also counted without it."], "members": [{"member": "Cl (monomer)", "note": "Its own record lists a doubt.", "r²SCAN+rVV10": -2.5, "rev-vdW-DF2": -2.1, "RPBE": -0.89}, {"member": "Me (monomer)", "note": "Its own record lists a doubt.", "r²SCAN+rVV10": -2.6, "rev-vdW-DF2": -2.2, "RPBE": -0.82}], "agreement": {"margin": 0.03, "all methods but RPBE": {"on_each_member's_sign": {"agree": 2, "disagree": 0}, "on_each_pair's_order": {"agree": 1, "disagree": 0}}, "all methods": {"on_each_member's_sign": {"agree": 2, "disagree": 0}, "on_each_pair's_order": {"agree": 0, "disagree": 1}}, "rev-vdW-DF2 against r²SCAN+rVV10": {"on_each_member's_sign": {"agree": 2, "disagree": 0}, "on_each_pair's_order": {"agree": 1, "disagree": 0}, "mean_difference": 0.4, "mean_absolute_difference_as_percent_of_the_mean_size": 15.7, "mean_absolute_difference_in_changes_between_members_as_percent_of_their_mean_size": 0.0}, "RPBE against r²SCAN+rVV10": {"on_each_member's_sign": {"agree": 2, "disagree": 0}, "on_each_pair's_order": {"agree": 0, "disagree": 1}, "mean_difference": 1.7, "mean_absolute_difference_as_percent_of_the_mean_size": 66.5, "mean_absolute_difference_in_changes_between_members_as_percent_of_their_mean_size": 170.0}}}, {"quantity": "the reaction energy, in eV", "methods_and_checks": ["Plane-wave PAW DFT on slabs in the DFT code, with no zero-point terms. A learned potential proposed the structures, r²SCAN+rVV10 converged them, and any other method is a single point on those. This sort of step missed our check against measurements. Against 10 barriers from the gas to the dissociation of H₂, CH₄ and NH₃ on elemental metals, derived from experiments, r²SCAN+rVV10 was off by 0.34 eV on average (55% of their mean size), and too low in 9. Of 24 differences over 0.3 eV between those cases, r²SCAN+rVV10 had the right sign in 24, and was off by 0.26 eV (35%) on average. Most of the references are for a rigid face, where ours relaxes. That of H₂ on Ru is on the way in from the gas, where ours is a later saddle. No precursor was checked. RPBE has no dispersion term, so can put a state that dispersion binds, as it does a large adsorbed molecule, far too high. The methods' agreement is therefore also counted without it."], "members": [{"member": "Cl (monomer)", "note": "Its own record lists a doubt.", "r²SCAN+rVV10": -2.71, "rev-vdW-DF2": -2.34, "RPBE": -0.99}, {"member": "Me (monomer)", "note": "Its own record lists a doubt.", "r²SCAN+rVV10": -2.62, "rev-vdW-DF2": -2.23, "RPBE": -0.77}], "agreement": {"margin": 0.03, "all methods but RPBE": {"on_each_member's_sign": {"agree": 2, "disagree": 0}, "on_each_pair's_order": {"agree": 1, "disagree": 0}}, "all methods": {"on_each_member's_sign": {"agree": 2, "disagree": 0}, "on_each_pair's_order": {"agree": 1, "disagree": 0}}, "rev-vdW-DF2 against r²SCAN+rVV10": {"on_each_member's_sign": {"agree": 2, "disagree": 0}, "on_each_pair's_order": {"agree": 1, "disagree": 0}, "mean_difference": 0.38, "mean_absolute_difference_as_percent_of_the_mean_size": 14.3, "mean_absolute_difference_in_changes_between_members_as_percent_of_their_mean_size": 22.2}, "RPBE against r²SCAN+rVV10": {"on_each_member's_sign": {"agree": 2, "disagree": 0}, "on_each_pair's_order": {"agree": 1, "disagree": 0}, "mean_difference": 1.79, "mean_absolute_difference_as_percent_of_the_mean_size": 67.0, "mean_absolute_difference_in_changes_between_members_as_percent_of_their_mean_size": 144.4}}}]}